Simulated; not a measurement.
{"formula": "Ca4InSnN2", "space_group": "Amm2", "property": "relaxed structure and formation energy", "method": {"name": "r²SCAN", "program": "dft", "known_error": "On compounds other than oxides and halides in our tests, it missed measured formation enthalpies by 0.06 eV per atom and volumes by 1.6% on average. Its competing phases and elements may have used any of our builds. Put on one zero, their energies agreed within 0.13 meV per atom in nine of ten, but about one magnetic run in fifty ended in another state."}, "notes": ["A learned potential took the relaxation's first steps, and DFT finished it. No distortion of lower symmetry was looked for, except any that an order of spins or orbitals brings, so the crystal may be unstable against one.", "The values with spin–orbit coupling rest on a further run, with no atom moved. All the others leave it out.", "The hull is built from a list of measured and predicted phases of these elements, in the same method. Most of those were relaxed by a learned potential and then loosely by DFT, which in a few left the potential's cell as it was.", "The states at the Fermi level are averaged over about 0.1 eV.", "A label such as Ca1 counts that element's sites, in the structure's order.", "Our list of phases has no other structure of this formula, so none was compared."], "values": {"formation_energy_eV_per_atom": -0.87, "energy_above_hull_meV_per_atom": 11, "cohesive_energy_eV_per_atom": 3.82, "band_gap_eV": 0.0, "states_at_fermi_level_per_eV_per_atom": 0.2, "unenhanced_sommerfeld_coefficient_mJ_per_K2_per_mol_of_atoms": 0.47, "density_g_per_cm3": 4.03, "volume_Å3_per_atom": 21.73, "magnetic_order": "none", "formation_energy_with_spin_orbit_eV_per_atom": -0.871, "band_gap_with_spin_orbit_eV": 0.0, "states_at_fermi_level_with_spin_orbit_per_eV_per_atom": 0.19, "dimensions_of_bonding": 3, "is_polar": true, "nearest_neighbours_Å": {"Ca–N": 2.36, "In–Sn": 2.97}, "neighbours": {"Ca1": "4 N (2 at 2.41 and 2 at 2.50 Å), 11 Ca at 3.23 to 3.61 Å and 1 In at 3.55 Å", "Ca2": "2 N at 2.36 Å (96° apart), 7 Ca (1 at 3.23, 2 at 3.51 and 4 at 3.61 Å), 4 Sn at 3.43 Å and 2 In at 3.71 Å", "Ca3": "2 N at 2.36 Å (96° apart), 7 Ca (1 at 3.23, 2 at 3.51 and 4 at 3.61 Å), 4 In at 3.41 Å and 2 Sn at 3.67 Å", "Ca4": "4 N (2 at 2.41 and 2 at 2.50 Å), 11 Ca at 3.23 to 3.61 Å and 1 Sn at 3.59 Å", "In": "2 Sn at 2.97 Å (112° apart), 7 Ca (4 at 3.41, 1 at 3.55 and 2 at 3.71 Å) and 2 In at 3.51 Å", "Sn": "2 In at 2.97 Å (112° apart), 7 Ca (4 at 3.43, 1 at 3.59 and 2 at 3.67 Å) and 2 Sn at 3.51 Å", "N1 and N2": "6 Ca at 2.36 to 2.50 Å [NCa₆ octahedron, angles 84 to 96°]"}, "lowest_mixture_of_other_formulas": [{"formula": "Ca7Sn3N2", "space_group": "Cmmm", "share_of_atoms": 0.5, "formation_energy_eV_per_atom": -0.953, "structure_is_from": "Alexandria"}, {"formula": "CaInN", "space_group": "Cmcm", "share_of_atoms": 0.312, "formation_energy_eV_per_atom": -0.752, "structure_is_from": "our own calculations"}, {"formula": "Ca3N2", "space_group": "Ia-3", "share_of_atoms": 0.104, "formation_energy_eV_per_atom": -0.953, "structure_is_from": "the Materials Project"}, {"formula": "Ca2InN", "space_group": "Cmcm", "share_of_atoms": 0.083, "formation_energy_eV_per_atom": -0.838, "structure_is_from": "the Materials Project"}], "energy_above_that_mixture_meV_per_atom": 11}, "structure": {"cell": {"a": 4.929, "b": 3.512, "c": 20.083}, "sites": [["Ca", "2a", 0, 0, 0], ["Ca", "2a", 0, 0, 0.161], ["Ca", "2b", 0.5, 0, 0.4016], ["Ca", "2b", 0.5, 0, 0.5625], ["In", "2a", 0, 0, 0.8234], ["Sn", "2b", 0.5, 0, 0.7413], ["N", "2a", 0, 0, 0.5822], ["N", "2b", 0.5, 0, 0.98]], "relaxed_in": "r²SCAN", "before_relaxation": {"source": "a calculated one from the Open Quantum Materials Database", "space_group": "Amm2", "cell": {"a": 4.96, "b": 3.509, "c": 20.04}, "sites": [["Ca", "2a", 0, 0, 0], ["Ca", "2a", 0, 0, 0.162], ["Ca", "2b", 0.5, 0, 0.4017], ["Ca", "2b", 0.5, 0, 0.5638], ["In", "2a", 0, 0, 0.8248], ["Sn", "2b", 0.5, 0, 0.7406], ["N", "2a", 0, 0, 0.5827], ["N", "2b", 0.5, 0, 0.9808]]}}, "notes_on_the_results": {"notes": ["Through their 4 N, Ca1 and Ca4 each share edges with 5 Ca, and corners with 10 Ca (Ca–N–Ca 93 to 179°). Through their 2 N, Ca2 and Ca3 each share an edge with 1 Ca, and corners with 8 Ca (Ca–N–Ca 96 to 179°). That count leaves out In and Sn.", "The formation energy is relative to fcc Ca, tetragonal In, grey Sn and N₂ molecules.", "No moments survive from a start with parallel spins."]}, "run_times": {"relaxation_and_ground_state": ["The learned potential PET-MAD, first guess at the structure, which DFT may not use (8 atoms): 15 s on 4 vCPUs (AMD EPYC).", "r²SCAN single point, 4 runs (8 atoms): from 19 s (200 k-points, light settings) to 48 s (560 k-points) on 4 vCPUs (AMD EPYC), summing to 2.0 min.", "r²SCAN relaxation (8 atoms, 288 k-points, 5 steps): 15 s on 16 vCPUs (AMD EPYC).", "r²SCAN single point with band energies (8 atoms, 336 k-points, bands at 239 k-points): 17 s on 16 vCPUs (AMD EPYC).", "r²SCAN single point with density of states (8 atoms, 120 k-points, 960-point k-mesh for the density of states): 41 s on 4 vCPUs (AMD EPYC).", "r²SCAN+SOC single point with density of states (8 atoms, 120 k-points, 960-point k-mesh for the density of states): 44 s on 16 vCPUs (AMD EPYC).", "Together these used 32 vCPU-minutes."]}}